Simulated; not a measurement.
{"material": "amorphous SiO₂/largely crystalline HfO₂ with an oxide layer of Li, at 10.9×10¹⁴ cations/cm²", "family": "thinner and thicker dipole layers between amorphous silica and largely crystalline hafnia", "design": {"dopant": "Li", "codopant": null, "share": 50, "cations": 12}, "added_cations_1e14_per_cm2": {"Li": 10.88}, "method": "Learned potentials made this structure. NEP89 quenched the two films, and PET-MAD relaxed them, and then, with every mass set to 25 u, melted the middle of the stack at 5000 K, held it at 3200 K for 4.5 ps, cooled it to 1400 K in 9 ps and then to 100 K, and relaxed it. r²SCAN at 500 eV (PAW, Γ point, dipole correction) then relaxed it for up to 12 steps, towards 0.12 eV/Å. Atoms tagged 0 stayed where the potentials put them, and those tagged 2 moved as one body. The undoped stacks' and crystalline oxides' values were calculated beforehand in the DFT code, with the same PAW files. A threshold shift is the vacuum step of a blank, which is the same stack with a layer of HfO₂, less this stack's. The blank's layer has as many cations as this one. What HSE06 adds to the blank is taken from a blank with eight. No cell was tested for whether bonds still join the silica to the hafnia.", "check_against_measurements": "At this dose the method failed its check. With La, Al and Y, mean shifts from the blank were 0.37 V off, where predicting no shift gives 0.29, though the three came out in the measured order. From the stack with no layer, which wasn't the check's zero, they were 0.20 V off. The measured values were interpolated or scaled from other doses, and the other elements and quantities are unchecked at this one. No measured shift was compared for Li.", "limits": "There is no silicon channel, gate metal or fixed charge, and the layer was put at the interface by hand. The potentials have no explicit long-range electrostatics. PET-MAD's energies favour large dipoles more than r²SCAN's do, so it probably exaggerates differences between layers. The slab's free faces can set its gap. The melt's height is fixed by an assumed volume for each oxide, which the added thickness mostly repeats.", "note": "This is one small glass. Its step scatters from glass to glass by 0.6 to 1.2 V, depending on the layer, so only the mean of many is a prediction. A state's shares are as the DFT code divides it among the atoms, and another division would give other shares.", "zero_of_the_shifts": "The blank only adds HfO₂ to HfO₂, which should shift nothing, yet its vacuum step lies 0.41 ± 0.05 V from that of the stack with no layer, for an unknown cause. So the zero of these shifts is unsure by about that much, and those from the blank were mostly more negative than the measured ones.", "threshold_shift_of_all_cells_V": {"mean": -1.073, "standard_error": 0.085, "cells": 125, "mean_from_the_stack_with_no_layer": -0.671}, "r2SCAN": {"vacuum_step_hafnia_less_silica_eV": -0.452, "slab_gap_eV": 4.318, "highest_filled_state_shares": {"O": 0.94, "Si": 0.0, "Hf": 0.06, "Li": 0.0}, "lowest_empty_state_shares": {"O": 0.39, "Si": 0.0, "Hf": 0.61, "Li": 0.0}, "threshold_shift_V": -1.677, "largest_force_left_eV_per_angstrom": 0.27, "dopants": {"Li": {"effective_coordination_number": 3.0, "oxygen_bond_angstrom": 1.929, "share_of_its_oxygens_on_Si": 0.77, "share_of_its_oxygens_on_Hf": 0.5}}, "Si_O_Si_bridges": 37, "oxygens_on_one_Si": 22, "O_O_bonds": 0}, "structure_from_the_learned_potentials": {"cell_angstrom": [10.5, 10.5, 28.0], "elements": "O Si O O O O O O O O O O O Si Si Si O O Si Si O O O O Si Si O Si Si O Si O Si O O O O Si O Si Si O O O Si O O O O O Si O O O O O O O Si O Si O Si O O Si Si Si Si O O O O Hf O O O Hf O O O Hf O O Hf O O Hf Hf O O Hf O O O O Hf O O O O Hf Hf O Hf O Hf Hf O Hf O O O Hf O O Hf O O Hf O O O Hf Hf O Hf O O O O Hf Hf O O Hf O O O O O Hf O O O Li Li Li Li Li O Li O O Li O O Li Li Li Li Li", "tags": "100110001110111100110010000011100110110001111101011010011110000111001100121121222111221122211111122121222221211212221121221121112212211221112221111111111111111111", "positions_angstrom": [[5.093, 10.061, 13.438], [8.002, 7.991, 6.1], [7.133, 3.147, 7.471], [7.852, 6.616, 9.571], [0.061, 3.955, 10.056], [8.863, 3.274, 5.563], [6.727, 7.056, 5.713], [1.797, 2.548, 8.55], [9.917, 6.823, 11.84], [4.991, 6.077, 13.152], [5.042, 7.214, 9.392], [3.029, 1.208, 6.636], [0.049, 8.826, 15.23], [4.804, 0.288, 12.059], [8.78, 1.065, 15.382], [3.68, 2.638, 13.107], [7.755, 9.486, 5.438], [6.931, 1.698, 5.214], [4.735, 5.259, 11.803], [3.119, 9.2, 15.768], [6.109, 5.636, 7.846], [7.339, 0.576, 7.574], [0.115, 1.338, 10.416], [2.779, 5.827, 8.452], [5.842, 5.8, 6.259], [6.678, 1.872, 8.341], [9.803, 2.257, 8.019], [6.895, 0.259, 6.016], [3.474, 9.59, 9.652], [4.342, 3.717, 12.091], [10.291, 6.104, 13.198], [10.271, 7.116, 8.231], [10.006, 3.238, 6.7], [2.347, 0.164, 9.873], [8.381, 2.531, 12.199], [5.298, 10.439, 6.018], [5.95, 5.205, 10.66], [7.49, 1.476, 11.418], [10.113, 4.796, 7.146], [2.876, 5.554, 6.852], [8.895, 7.682, 8.889], [7.288, 1.887, 9.799], [8.162, 0.03, 11.477], [4.62, 9.782, 10.808], [10.266, 7.352, 15.85], [10.038, 0.735, 14.345], [8.03, 8.326, 7.685], [2.714, 8.139, 9.788], [1.516, 6.285, 6.267], [2.171, 10.149, 14.778], [0.633, 9.969, 14.25], [4.183, 9.732, 8.184], [5.929, 1.43, 11.877], [0.881, 2.665, 6.051], [4.234, 6.1, 6.128], [9.436, 8.859, 9.804], [3.487, 4.745, 15.556], [5.764, 7.486, 16.623], [3.492, 6.731, 9.617], [3.01, 3.944, 6.658], [10.464, 6.344, 6.807], [6.355, 4.455, 5.444], [4.367, 0.51, 7.221], [10.233, 4.48, 13.3], [0.699, 9.662, 12.662], [6.296, 6.156, 9.377], [2.219, 2.569, 6.97], [7.271, 3.165, 5.858], [0.261, 2.548, 9.361], [3.44, 5.908, 11.002], [9.401, 7.14, 5.801], [5.075, 1.674, 8.124], [9.122, 7.539, 16.988], [9.144, 10.082, 22.358], [2.254, 1.778, 17.407], [4.465, 10.101, 16.083], [5.644, 8.618, 20.965], [5.796, 0.893, 18.647], [2.144, 0.841, 20.778], [2.145, 3.366, 20.966], [7.395, 0.875, 22.734], [0.804, 3.344, 17.823], [5.719, 1.936, 16.807], [9.546, 6.587, 14.593], [7.393, 7.5, 21.254], [3.893, 6.126, 22.726], [4.613, 2.258, 14.366], [2.317, 0.095, 18.564], [2.145, 10.083, 22.359], [3.895, 8.934, 22.786], [9.142, 0.836, 20.775], [5.584, 8.185, 18.421], [4.352, 9.911, 18.826], [1.402, 6.331, 13.567], [2.374, 9.085, 17.212], [8.366, 4.69, 17.712], [9.234, 0.512, 18.737], [3.895, 0.876, 22.729], [2.145, 8.616, 20.967], [7.307, 7.253, 19.15], [5.645, 6.092, 20.773], [3.93, 3.194, 17.251], [3.894, 2.251, 21.259], [9.144, 3.361, 20.97], [5.644, 4.835, 22.355], [7.391, 3.686, 22.784], [3.893, 7.502, 21.256], [1.587, 4.612, 14.666], [7.393, 8.934, 22.781], [4.882, 6.221, 15.177], [1.054, 6.542, 16.484], [0.396, 3.683, 22.784], [7.039, 9.821, 18.198], [5.645, 10.084, 22.358], [9.146, 8.613, 20.966], [0.392, 6.124, 22.734], [9.115, 6.292, 18.614], [2.583, 4.423, 18.089], [9.148, 6.085, 20.774], [1.916, 6.409, 18.454], [2.139, 6.09, 20.776], [3.895, 3.685, 22.784], [0.434, 10.067, 18.836], [5.675, 0.659, 15.018], [0.394, 7.496, 21.26], [3.445, 1.276, 12.147], [7.074, 3.793, 16.587], [5.438, 4.39, 17.666], [0.395, 8.932, 22.786], [7.394, 6.127, 22.726], [9.389, 1.08, 16.864], [2.144, 4.834, 22.358], [7.393, 2.248, 21.26], [7.483, 1.893, 19.138], [3.832, 7.199, 19.033], [0.395, 2.248, 21.258], [5.644, 3.368, 20.964], [0.376, 7.422, 19.174], [4.174, 2.193, 19.061], [0.292, 5.032, 18.727], [5.647, 0.842, 20.777], [9.144, 4.833, 22.358], [0.392, 0.873, 22.73], [0.463, 3.677, 15.948], [0.027, 2.104, 19.146], [9.325, 8.714, 11.683], [0.534, 9.986, 9.805], [8.514, 10.458, 9.613], [7.641, 8.719, 16.442], [9.684, 0.862, 12.254], [7.584, 10.444, 15.238], [9.908, 3.471, 11.723], [2.221, 3.122, 13.537], [7.999, 2.486, 15.176], [8.518, 3.607, 13.722], [3.518, 7.789, 15.104], [6.542, 5.037, 15.24], [1.652, 0.553, 11.614], [1.83, 7.917, 12.68], [10.346, 5.723, 10.329], [5.594, 4.814, 19.424], [3.024, 1.922, 9.901]]}, "structure_after_r2SCAN": {"cell_angstrom": [10.5, 10.5, 28.0], "elements": "O Si O O O O O O O O O O O Si Si Si O O Si Si O O O O Si Si O Si Si O Si O Si O O O O Si O Si Si O O O Si O O O O O Si O O O O O O O Si O Si O Si O O Si Si Si Si O O O O Hf O O O Hf O O O Hf O O Hf O O Hf Hf O O Hf O O O O Hf O O O O Hf Hf O Hf O Hf Hf O Hf O O O Hf O O Hf O O Hf O O O Hf Hf O Hf O O O O Hf Hf O O Hf O O O O O Hf O O O Li Li Li Li Li O Li O O Li O O Li Li Li Li Li", "tags": "100110001110111100110010000011100110110001111101011010011110000111001100121121222111221122211111122121222221211212221121221121112212211221112221111111111111111111", "positions_angstrom": [[4.815, 9.982, 13.372], [8.002, 7.991, 6.1], [7.133, 3.147, 7.471], [7.844, 6.621, 9.552], [0.062, 4.046, 9.94], [8.863, 3.274, 5.563], [6.727, 7.056, 5.713], [1.797, 2.548, 8.55], [9.89, 6.853, 11.48], [5.007, 6.27, 12.954], [5.075, 7.177, 9.446], [3.029, 1.208, 6.636], [-0.048, 8.882, 15.228], [4.734, 0.328, 12.038], [8.607, 1.008, 15.244], [3.531, 2.701, 13.127], [7.755, 9.486, 5.438], [6.931, 1.698, 5.214], [4.778, 5.227, 11.762], [3.057, 9.22, 15.518], [6.109, 5.636, 7.846], [7.339, 0.576, 7.574], [0.204, 1.453, 10.456], [2.779, 5.827, 8.452], [5.842, 5.8, 6.259], [6.678, 1.872, 8.341], [9.803, 2.257, 8.019], [6.895, 0.259, 6.016], [3.464, 9.579, 9.64], [4.484, 3.742, 12.315], [10.227, 6.244, 12.889], [10.271, 7.116, 8.231], [10.006, 3.238, 6.7], [2.281, 0.088, 9.865], [8.376, 2.601, 12.105], [5.298, 10.439, 6.018], [5.975, 5.103, 10.614], [7.456, 1.499, 11.458], [10.113, 4.796, 7.146], [2.876, 5.554, 6.852], [8.895, 7.682, 8.889], [7.077, 1.864, 9.866], [8.137, 0.064, 11.444], [4.673, 9.932, 10.704], [10.076, 7.34, 15.614], [9.913, 0.746, 14.289], [8.03, 8.326, 7.685], [2.795, 8.1, 9.851], [1.516, 6.285, 6.267], [2.077, 10.122, 14.51], [0.481, 9.959, 14.134], [4.183, 9.732, 8.184], [5.988, 1.363, 12.219], [0.881, 2.665, 6.051], [4.234, 6.1, 6.128], [9.385, 8.932, 9.73], [3.269, 4.813, 15.231], [5.548, 7.346, 16.426], [3.525, 6.681, 9.632], [3.01, 3.944, 6.658], [10.464, 6.344, 6.807], [6.355, 4.455, 5.444], [4.367, 0.51, 7.221], [10.083, 4.633, 13.108], [0.444, 9.725, 12.544], [6.319, 6.116, 9.378], [2.219, 2.569, 6.97], [7.271, 3.165, 5.858], [0.271, 2.604, 9.344], [3.445, 5.716, 10.919], [9.401, 7.14, 5.801], [5.075, 1.674, 8.124], [8.89, 7.32, 16.721], [8.866, 9.743, 22.078], [1.896, 1.507, 16.996], [4.4, 10.098, 15.91], [5.365, 8.279, 20.685], [5.527, 0.586, 18.369], [1.866, 0.502, 20.498], [1.866, 3.028, 20.687], [7.116, 0.536, 22.454], [0.39, 2.982, 17.4], [5.598, 1.738, 16.617], [9.416, 6.835, 14.201], [7.115, 7.161, 20.975], [3.614, 5.787, 22.446], [4.217, 2.214, 14.535], [2.038, -0.073, 18.295], [1.866, 9.744, 22.08], [3.617, 8.595, 22.506], [8.864, 0.497, 20.495], [5.294, 7.913, 18.257], [4.113, 9.597, 18.611], [1.317, 6.393, 13.332], [2.251, 9.015, 16.9], [8.043, 4.433, 17.51], [8.944, 0.267, 18.466], [3.616, 0.537, 22.45], [1.866, 8.277, 20.688], [7.049, 6.961, 18.886], [5.366, 5.753, 20.493], [3.615, 2.831, 16.831], [3.615, 1.912, 20.979], [8.865, 3.022, 20.69], [5.366, 4.496, 22.075], [7.112, 3.347, 22.505], [3.614, 7.163, 20.977], [1.33, 4.676, 14.482], [7.114, 8.595, 22.502], [4.744, 6.156, 14.959], [0.823, 6.381, 16.158], [0.117, 3.344, 22.505], [6.864, 9.577, 18.006], [5.366, 9.746, 22.078], [8.867, 8.274, 20.687], [0.113, 5.785, 22.455], [8.856, 6.04, 18.335], [2.226, 4.059, 17.605], [8.869, 5.746, 20.494], [1.648, 5.999, 18.19], [1.86, 5.751, 20.496], [3.616, 3.346, 22.504], [0.145, 9.816, 18.442], [5.659, 0.648, 14.807], [0.115, 7.157, 20.98], [3.437, 1.387, 12.054], [6.748, 3.6, 16.371], [5.054, 4.096, 17.381], [0.116, 8.594, 22.506], [7.115, 5.788, 22.446], [9.195, 1.307, 16.729], [1.865, 4.495, 22.078], [7.114, 1.909, 20.98], [7.195, 1.616, 18.901], [3.56, 6.857, 18.738], [0.116, 1.909, 20.979], [5.365, 3.029, 20.684], [0.138, 7.085, 18.887], [3.789, 1.79, 18.688], [-0.001, 4.706, 18.36], [5.368, 0.503, 20.498], [8.866, 4.494, 22.078], [0.113, 0.534, 22.45], [0.12, 3.578, 15.565], [-0.173, 1.806, 18.926], [9.437, 8.759, 11.611], [0.401, 10.12, 9.713], [8.124, 10.238, 9.614], [7.356, 8.499, 16.285], [9.717, 0.914, 12.122], [7.502, 10.29, 15.186], [9.784, 3.653, 11.561], [2.031, 3.208, 13.294], [7.63, 2.284, 14.885], [8.509, 3.626, 13.65], [3.415, 7.821, 14.792], [6.311, 4.874, 15.015], [1.587, 0.473, 11.616], [2.482, 7.78, 13.162], [10.656, 5.827, 10.096], [5.337, 4.492, 19.134], [2.821, 1.865, 10.019]]}, "run_times": ["melt and quench of 2 cells with the learned potential PET-MAD, 64 runs (162 atoms): 2,382 to 5,534 s each on 4 vCPUs (AMD EPYC, Intel Xeon).", "r²SCAN relaxation, 125 runs (162 atoms): 84 to 815 s each on 16 vCPUs (AMD EPYC, Intel Xeon).", "HSE06 single point, 4 runs (162 atoms): 413 to 590 s each on 16 vCPUs (AMD EPYC)."]}